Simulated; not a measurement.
{"formula": "GdScS3", "space_group": "Pnma", "property": "lattice thermal conductivity", "of": {"temperature_K": 300}, "method": {"name": "the phonons' Boltzmann equation with three-phonon, four-phonon and isotope scattering but none by spins, and wave-like tunnelling between branches, on forces from r²SCAN", "program": "The DFT code, phono3py 4.13 and FourPhonon 1.3, with our own scripts for the force constants", "known_error": "In our test of r²SCAN near 300 K on 44 crystals that are bonded in three dimensions, it lay typically 13% above single crystals' measured values and 50% above polycrystals', and one in ten was off by a factor of 2. None of those was a metal or a magnet, or held hydrogen."}, "notes": ["The conductivity is a mean over directions, for the perfect lattice as it is at 0 K, whether or not that survives to this temperature.", "The force constants were fitted to the forces in 70 randomly displaced supercells, with Born charges found by perturbation theory with PBEsol, on the crystal as relaxed in that.", "The forces are those of the antiferromagnetic state that was calculated, at 0 K. Heat that the spins carry is left out, and so is their scattering of phonons. That scattering would lower the lattice's part, above all where the spins are disordered. In our test at 300 K, MnF₂, MnO and MnTe, and NiO and Fe₂O₃ with a U, came out at 0.7 to 1.4 times their measured conductivities, but Cr₂O₃ at 3.4 times.", "The strongest bonds set the cubic forces' share, which says little of a loosely held atom.", "The carriers' medians are weighted by the heat that each mode carries, and that of the free path needn't be the product of the other two. These medians follow whichever modes still carry the heat, so more scattering can raise them.", "Branches are counted from the lowest at each wavevector.", "The phonons' mesh has 315 wavevectors, and a listed mode's share of the heat is that of all its equivalent wavevectors together. The modes nearest Γ also stand for the longer waves that the mesh misses, so their shares, and those of the lowest frequencies, depend on the mesh. The four-phonon rates are sampled at random, so the lifetime and share of a mode that is scattered mostly that way can be far off.", "Tunnelling between branches is in the conductivity, and is left out of the shares of the heat and of the medians.", "An element's sites are numbered in the order in which the structure lists them.", "The heat capacity and the diffusivity too are the vibrations' alone.", "Wavevectors q are in the reciprocal axes of the conventional cell.", "The remaining notes are on the crystal's structure and ground state.", "The gap in r²SCAN is typically 20 to 30% too narrow, by our tests.", "r²SCAN can choose the wrong magnetic order, or give one to a crystal that really has none."], "caution": "The crystal's structure or ground state is in some doubt; see the notes after the results.", "values": {"conductivity_W_per_m_K": 2.1, "conductivity_by_axis_W_per_m_K": {"a": 2.3, "b": 2.1, "c": 1.9}, "isotopically_pure_conductivity_W_per_m_K": 2.1, "conductivity_in_100_nm_grains_W_per_m_K": 1.6, "conductivity_by_axis_within_one_100_nm_grain_W_per_m_K": {"a": 1.6, "b": 1.7, "c": 1.5}, "frequency_below_which_heat_is_carried_in_100_nm_grains_cm-1": {"50%": 65, "90%": 250}, "percent_of_heat_by_the_lowest_three_branches_in_100_nm_grains": 38, "lattice_thermal_diffusivity_mm2_per_s": 1.2, "isochoric_heat_capacity_MJ_per_m3_K": 1.76, "heat_carriers": {"median_free_path_nm": 15, "median_speed_km_per_s": 2.2, "median_lifetime_ps": 7.3, "percent_of_heat_capacity_that_carries_half_the_heat": 0.81}, "frequency_below_which_heat_is_carried_cm-1": {"50%": 46, "90%": 224}, "percent_of_heat_by_frequency_cm-1": {"0 to 50": 55, "50 to 100": 17, "100 to 150": 10, "150 to 200": 6, "200 to 250": 5, "250 to 300": 5, "over 300": 3}, "percent_of_heat_by_branch": {"1": 16, "2": 19, "3": 13, "4": 13, "5": 2, "6": 2, "7 to 60": 35}, "modes_that_carry_the_most_heat": [{"branch": 4, "at": "q = (1/7, 0, 0)", "equivalent_wavevectors": 2, "frequency_cm-1": 41, "speed_km_per_s": 5.7, "lifetime_ps": 30, "percent_of_heat": 6.2}, {"branch": 2, "at": "q = (1/7, 0, 1/9)", "equivalent_wavevectors": 4, "frequency_cm-1": 25, "speed_km_per_s": 2.7, "lifetime_ps": 52, "percent_of_heat": 4.0}, {"branch": 3, "at": "q = (0, 0, 1/9)", "equivalent_wavevectors": 2, "frequency_cm-1": 28, "speed_km_per_s": 4.7, "lifetime_ps": 35, "percent_of_heat": 4.0}, {"branch": 3, "at": "q = (0, 1/5, 0)", "equivalent_wavevectors": 2, "frequency_cm-1": 33, "speed_km_per_s": 3.9, "lifetime_ps": 26, "percent_of_heat": 2.7}, {"branch": 4, "at": "q = (1/7, 0, 1/9)", "equivalent_wavevectors": 4, "frequency_cm-1": 49, "speed_km_per_s": 5.0, "lifetime_ps": 10, "percent_of_heat": 2.7}, {"branch": 2, "at": "q = (1/7, 0, 0)", "equivalent_wavevectors": 2, "frequency_cm-1": 22, "speed_km_per_s": 3.1, "lifetime_ps": 39, "percent_of_heat": 2.4}, {"branch": 2, "at": "q = (0, 1/5, 0)", "equivalent_wavevectors": 2, "frequency_cm-1": 22, "speed_km_per_s": 3.1, "lifetime_ps": 36, "percent_of_heat": 2.4}, {"branch": 1, "at": "q = (1/7, 1/5, 1/9)", "equivalent_wavevectors": 8, "frequency_cm-1": 29, "speed_km_per_s": 2.2, "lifetime_ps": 23, "percent_of_heat": 2.1}], "heat_capacity_weighted_anharmonic_linewidth_percent_of_frequency": 2.3, "cubic_forces_at_classical_thermal_displacements_percent_of_harmonic": 17, "four_phonon_percent_of_heat_carrying_phonons_scattering": 16, "tunnelling_percent_of_conductivity": 14}, "structure": {"cell": {"a": 7.055, "b": 9.525, "c": 6.418}, "sites": [["Gd", "4c", 0.0993, 0.25, 0.4611], ["Sc", "4a", 0, 0, 0], ["S", "4c", 0.4549, 0.25, 0.6396], ["S", "8d", 0.1855, 0.5681, 0.6769]], "relaxed_in": "r²SCAN", "starting_structure": "a measured one from the Crystallography Open Database"}, "ground_state": {"method": "r²SCAN", "program": "dft", "energy_above_hull_meV_per_atom": 0, "magnetic_order": "antiferromagnetic", "kind_of_order_is_decided_in_this_method": false}, "notes_on_the_results": {"notes": ["The conductivity would be 21% higher without four-phonon scattering, and unchanged in the relaxation-time approximation.", "Our own correction for the longest sound waves, which phono3py's mesh samples poorly, gives 14% of the conductivity.", "The grains' walls are taken to scatter every phonon. The conductivity in grains includes 0.29 W/(m K) of tunnelling, which was calculated again with the walls' scattering added to the modes' widths. The values by axis within one grain include tunnelling.", "Tunnelling isn't calculated again for the mean values without four-phonon scattering and with one isotope of each element, but is held at 0.29 W/(m K).", "By the fitted force constants, the lowest optical mode at Γ is 34 cm⁻¹, with 60% of its kinetic energy on Gd and 30% on S (28% on S2); and the lowest mode of the waves that double the cell, at q = (0, 1/2, 0), is 37 cm⁻¹, moving the atoms mostly along c, with 61% of its kinetic energy on Gd, 27% on S (20% on S2) and 11% on Sc. Under 40 cm⁻¹ the fit can be off by tens of cm⁻¹, and can hide a weak instability. A mode can be low because its atoms are heavy, so these shares needn't show which atom is held most loosely.", "A separate calculation of its harmonic spectrum, by frozen waves, found no imaginary mode at its own wavevectors.", "The remaining notes are on the crystal's structure and ground state.", "The magnetic order is undecided, since the lowest states are too close to rank with confidence.", "The gap depends on the order: in r²SCAN and on the same k-points, another state, with a net moment of 3.5 μB per formula unit, has a gap that is 0.07 eV narrower."]}, "run_times": {"this_property": ["Drawing of randomly displaced supercells: 2 s on 4 vCPUs (AMD EPYC).", "r²SCAN single point, 16 runs (spin-polarised): from 4 s (60 atoms, 6 k-points) to 6 s (100 atoms, 2×2×2 k-mesh) on one H100 GPU, summing to 77 s.", "r²SCAN single point, 26 runs (spin-polarised): from 23 s (80 atoms, 3 k-points) to 3.7 min (100 atoms, 2×2×2 k-mesh) on 16 vCPUs, summing to 33 min.", "r²SCAN single point, 32 runs (spin-polarised): from 75 s (80 atoms, 4 k-points) to 10 min (100 atoms, 4 k-points) on 4 vCPUs, summing to 2.0 h.", "PBEsol single point, 2 runs (20 atoms, spin-polarised): 36 s (24 k-points) and 91 s (96 k-points) on 4 vCPUs (Intel Xeon).", "PBEsol relaxation (20 atoms, 24 k-points, spin-polarised, 5 steps): 27 s on 4 vCPUs (AMD EPYC 9R45).", "PBEsol single point with band energies, 2 runs (20 atoms, 96 k-points, spin-polarised): 83 s (bands at 52 k-points) and 2.4 min (bands at 29 k-points) on 4 vCPUs.", "PBEsol DFPT permittivity and Born charges with their ground state (20 atoms, 72 k-points, 480-point k-mesh for the field's response in a reduced basis, spin-polarised): 6.5 min on 16 vCPUs (AMD EPYC).", "phono3py and FourPhonon, phonon Boltzmann transport with three-phonon scattering and randomly sampled four-phonon processes, after a fit of force constants to given forces (20 atoms, 315 three-phonon q-points): 6.4 min on 16 vCPUs (AMD EPYC).", "Together these used 20 vCPU-hours and 77 s of an H100."]}}